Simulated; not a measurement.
{"reaction": "Sn(NEtMe)4 + H2S → Sn(NEtMe)3(SH) + HNEtMe", "what": "Exchange of NEtMe in tetrakis(ethylmethylamido)tin with H2S, in the gas", "ligands": {"NEtMe": "ethylmethylamido", "SH": "sulfanyl"}, "about": "Each species is calculated as one uncharged molecule in vacuum, in its lowest form found, whatever its form in a real solid, liquid or vapour. Molecules are chosen to fill series, and some have never been made.", "series": ["Exchange of NEtMe in M(NEtMe)4 with H2S, in the gas", "Exchange of X in SnX4 with H2S, in the gas", "Exchange of NEtMe in Sn(NEtMe)4 with a co-reactant, in the gas"], "method": {"program": "The DFT code, in Gaussian basis sets, with all electrons and scalar relativity (X2C).", "structures": "Shapes, conformers and spins were searched with the learned potential OrbMol-v2. The lowest few of each spin were then relaxed in PBE0-D3(BJ), which also gave the harmonic vibrations. That used x2c-TZVPPall on C and H, and the energies' basis on other atoms.", "energies": "Single points on those structures, each with a search for lower electronic states, in x2c-TZVPPall (quadruple zeta from K on) with added diffuse functions, and with no counterpoise correction. Open shells are unrestricted, and so is a singlet where that lowers it. Each species has the spin that is lowest in ωB97M-V, which is the main method. ωB97M(2) is a double hybrid.", "thermal_terms": "An ideal gas at 1 bar, of rigid rotors with PBE0-D3(BJ)'s unscaled harmonic vibrations. The entropy of modes under about 100 cm⁻¹ is damped by Grimme's formula. Only one conformer counts, so entropies and free energies of floppy molecules are rough. All the methods share these terms, and the spin–orbit shift.", "charges_and_bond_orders": "Intrinsic charges and spin populations come from the DFT code's own form of intrinsic atomic orbitals, and bond orders are Wiberg–Mayer indices in similar orbitals.", "spin_orbit_coupling": "Its shift is that of self-consistent two-component PBE0, in a triple-zeta basis with spin–orbit core potentials on heavy atoms. A light degenerate radical has its first-order lowering instead, and a free F, Cl or Br atom has its hydride's shift plus that lowering (an atom's from the DFT code's built-in PBE atom)."}, "check_against_measurements": "This reaction counts as unchecked, as the check had too few cases like it. On 30 measured exchange enthalpies (nearly all the mean, per ligand, of replacing all of a centre's halides, methyls or hydrides with HF or water), ωB97M-V is off by a mean of 5 kJ/mol (11%), and passes the marks that were set beforehand.", "check_of_the_search": "Of 139 random reactions that were searched again, with 2.5 times the effort and other random starts, 0 of 263 species and 2 of 32 saddles came out over 4 kJ/mol lower. The largest fall in a barrier was 41 kJ/mol (13%). The reaction enthalpies moved by a mean of 0.1 kJ/mol (0.04%). That leaves out 1 whose repeat hadn't ended.", "products_less_reactants": {"enthalpy_at_298_K_kJ_per_mol": {"ωB97M-V": -63.3, "PBE0-D3(BJ)": -72.8, "r²SCAN-D4": -70.3, "ωB97M(2)": -64.8}, "agreement": "The 4 values agree on its sign. They span 10 kJ/mol, or 15% of ωB97M-V's.", "its_parts_kJ_per_mol": {"ωB97M-V electronic energy": -73.9, "spin–orbit shift": 0.0, "PBE0-D3(BJ) zero-point energy": 13.8, "heating to 298 K": -3.1}, "PBE0-D3(BJ)_entropy_at_298_K_J_per_mol_K": 34, "ωB97M-V_Gibbs_energy_at_1_bar_kJ_per_mol": {"298 K": -74, "500 K": -81, "700 K": -89}, "D3(BJ)_dispersion's_part_of_PBE0's_value_kJ_per_mol": 12.1}, "barrier": {"path": "One step, in the reactant's spin, in which one molecule of the co-reactant binds to the centre, and passes a hydrogen to the leaving ligand's donor atom. No other mechanism was searched, and one may be faster. Any complex of the two reactants isn't calculated here. Where a Lewis acid meets a base such as NH3 or H2O, the barrier from their complex can be higher by 100 kJ/mol or more.", "search": "It's the lowest found in 48 tries with the learned potential OrbMol-v2, refined in PBE0-D3(BJ). Only the potential's own saddle, which lies close by, was followed downhill to both sides.", "check_against_measurements": "This kind of step is unchecked, as the check had no such case. A check on 9 measured activation energies (of β-hydride elimination from alkyls of B, Al and Ga, and of the decay of SiH4, Si2H6 and GeH4) missed its marks, as only 5 gave a saddle in PBE0. With ωB97M-V added for such saddles, 9 of the same cases give one, and ωB97M-V is off by a mean of 10 kJ/mol (6.3%), and most on Si2H6, whose saddle lies under its products. Its changes between like molecules are 83% off, and too few are clear for a verdict.", "notes": ["The saddle lies below the separate reactants, which first bind to each other."], "from_the_separate_reactants_to_the_saddle_without_tunnelling": {"enthalpy_at_298_K_kJ_per_mol": {"ωB97M-V": -1.4, "PBE0-D3(BJ)": -19.7, "r²SCAN-D4": -20.9, "ωB97M(2)": -4.0}, "agreement": "The 4 values leave its sign open, as at least one is within 4 kJ/mol of zero. They span 19 kJ/mol.", "its_parts_kJ_per_mol": {"ωB97M-V electronic energy": -1.7, "spin–orbit shift": 0.0, "PBE0-D3(BJ) zero-point energy": 3.4, "heating to 298 K": -3.0}, "PBE0-D3(BJ)_entropy_at_298_K_J_per_mol_K": -158, "ωB97M-V_Gibbs_energy_at_1_bar_kJ_per_mol": {"298 K": 46, "500 K": 79, "700 K": 112}, "D3(BJ)_dispersion's_part_of_PBE0's_value_kJ_per_mol": -19.7}, "saddle_in_PBE0-D3(BJ)": {"imaginary_wavenumber_cm⁻¹": 708, "breaking": [{"bond": "S–H", "length_Å": 1.601, "order": 0.55}, {"bond": "Sn–N", "length_Å": 2.109, "order": 0.64}], "forming": [{"bond": "N–H", "length_Å": 1.335, "order": 0.38}, {"bond": "Sn–S", "length_Å": 4.13, "order": 0.0}], "moving_hydrogen's_intrinsic_charge_e": 0.18, "centre's_intrinsic_charge_e": 1.45, "atoms_Å": "Sn 0.000 0.000 0.000; C -2.208 -2.486 -2.586; C -2.186 -1.493 -1.435; N -1.021 -1.626 -0.585; C -1.025 -2.797 0.260; H -3.093 -2.333 -3.207; H -1.322 -2.368 -3.213; H -2.232 -3.517 -2.229; H -3.107 -1.612 -0.841; H -2.213 -0.478 -1.839; H -1.944 -2.870 0.864; H -0.178 -2.778 0.949; H -0.944 -3.722 -0.322; C -2.805 1.891 0.669; C -2.333 0.910 1.718; N -0.872 0.763 1.763; C -0.489 -0.030 2.932; H -2.409 2.886 0.873; H -2.497 1.596 -0.337; H -3.894 1.947 0.684; H -2.799 -0.072 1.570; H -2.645 1.261 2.709; H -1.006 -0.994 2.954; H -0.754 0.523 3.839; H 0.583 -0.212 2.937; C 3.165 -1.279 -1.377; C 2.449 -1.717 -0.108; N 1.794 -0.665 0.645; C 2.704 0.276 1.263; H 3.929 -0.527 -1.173; H 3.657 -2.131 -1.854; H 2.459 -0.856 -2.095; H 3.170 -2.205 0.563; H 1.707 -2.478 -0.367; H 3.346 -0.248 1.982; H 2.160 1.054 1.807; H 3.362 0.793 0.552; C 1.559 3.108 -1.199; C 0.086 2.738 -1.264; N -0.208 1.334 -1.502; C 0.174 0.875 -2.821; H 1.671 4.183 -1.045; H 2.048 2.611 -0.359; H 2.088 2.844 -2.117; H -0.395 3.046 -0.333; H -0.401 3.312 -2.063; H 1.249 0.950 -3.034; H -0.351 1.468 -3.579; H -0.116 -0.168 -2.963; S 0.345 3.364 2.372; H -0.342 1.963 2.013; H 0.435 3.085 3.680"}}, "rates": {"method": "Transition-state theory for this one path, with no tunnelling or recrossing, for a free precursor molecule in 100 Pa of the co-reactant. It's capped where the step or its reverse would outrun the collisions of hard spheres 5 Å across. Where the two bind by over about 90 kJ/mol, most of the precursor can be held as their complex, and reacts more slowly than this. It's the forward rate alone, in the high-pressure limit, so a small molecule at a reactor's pressure can be far slower, and a surface far faster. The rates aren't checked against measurements, and an error of 10 kJ/mol changes one 8-fold at 300 °C. The methods share their entropies, whose error can be tenfold too, and isn't in the spread.", "200 °C": {"log10_of_the_rate_per_s": {"ωB97M-V": 1.8, "PBE0-D3(BJ)": 3.8, "r²SCAN-D4": 3.9, "ωB97M(2)": 2.0}, "spread_across_methods_in_powers_of_ten": 2.2, "in_ωB97M-V": {"set_by": "the saddle", "ΔH_kJ_per_mol": 0, "log10_of_the_prefactor_of_exp(−ΔH/RT)_per_s": 1.7}}, "300 °C": {"log10_of_the_rate_per_s": {"ωB97M-V": 1.8, "PBE0-D3(BJ)": 3.4, "r²SCAN-D4": 3.5, "ωB97M(2)": 2.0}, "spread_across_methods_in_powers_of_ten": 1.8, "in_ωB97M-V": {"set_by": "the saddle", "ΔH_kJ_per_mol": 0, "log10_of_the_prefactor_of_exp(−ΔH/RT)_per_s": 1.8}}, "400 °C": {"log10_of_the_rate_per_s": {"ωB97M-V": 1.8, "PBE0-D3(BJ)": 3.2, "r²SCAN-D4": 3.3, "ωB97M(2)": 2.0}, "spread_across_methods_in_powers_of_ten": 1.5, "in_ωB97M-V": {"set_by": "the saddle", "ΔH_kJ_per_mol": 1, "log10_of_the_prefactor_of_exp(−ΔH/RT)_per_s": 1.9}}}, "species": [{"species": "Sn(NEtMe)4", "name": "tetrakis(ethylmethylamido)tin", "formula": "C12H32N4Sn", "spin": "singlet", "starts_relaxed": {"by the learned potential": 48, "by DFT, until clearly higher": 2}, "in_PBE0-D3(BJ)": {"bonds_to_the_centre": [{"ligand": "NEtMe", "count": 3, "distances_Å": {"Sn–N": 2.018}, "bond_order": 0.78, "relaxed_force_constant_N_per_m": 256, "ligand's_intrinsic_charge_e": -0.38}, {"ligand": "NEtMe", "count": 1, "distances_Å": {"Sn–N": 2.042}, "bond_order": 0.75, "relaxed_force_constant_N_per_m": 233, "ligand's_intrinsic_charge_e": -0.36}], "angles_degrees": {"N–Sn–N": [105, 106, 110, 111, 112, 113]}, "centre's_charge_e": {"intrinsic": 1.46, "Bader": 2.18}, "dipole_moment_D": 0.57, "highest_filled_level_eV": -5.69, "orbital_gap_eV": 5.45, "zero_point_energy_kJ_per_mol": 1156.3, "entropy_at_298_K_J_per_mol_K": 709, "strongest_harmonic_infrared_bands_[cm⁻¹,km/mol]": [[1027, 174], [1248, 113], [2947, 359], [2956, 237], [3119, 110]], "atoms_Å": "Sn 0.000 0.000 0.000; C 0.684 3.050 -2.787; C -0.278 1.995 -2.262; N 0.382 0.789 -1.817; C 0.802 -0.088 -2.881; H 1.388 3.345 -2.006; H 1.262 2.679 -3.636; H 0.142 3.938 -3.118; H -1.015 1.757 -3.048; H -0.850 2.413 -1.429; H 1.222 -1.015 -2.481; H -0.028 -0.366 -3.549; H 1.583 0.365 -3.505; C -3.340 1.903 1.763; C -2.109 1.021 1.899; N -1.036 1.402 1.007; C -0.315 2.582 1.422; H -3.730 1.859 0.744; H -3.115 2.947 1.991; H -4.125 1.578 2.450; H -1.766 1.042 2.947; H -2.387 -0.016 1.693; H -0.957 3.470 1.408; H 0.522 2.782 0.749; H 0.100 2.491 2.439; C -3.000 -0.656 -1.236; C -2.082 -1.856 -1.138; N -1.079 -1.731 -0.100; C -0.332 -2.959 0.060; H -2.450 0.261 -1.468; H -3.539 -0.499 -0.301; H -3.731 -0.803 -2.032; H -2.686 -2.746 -0.913; H -1.625 -2.048 -2.125; H 0.451 -2.847 0.811; H 0.148 -3.303 -0.871; H -0.997 -3.765 0.395; C 0.793 -0.863 3.005; C 1.991 -0.991 2.090; N 1.820 -0.306 0.835; C 2.987 -0.369 -0.008; H 0.977 -1.375 3.951; H -0.105 -1.312 2.567; H 0.577 0.185 3.221; H 2.223 -2.061 1.940; H 2.872 -0.570 2.597; H 3.259 -1.398 -0.296; H 3.855 0.058 0.511; H 2.831 0.211 -0.918"}}, {"species": "H2S", "name": "hydrogen sulfide", "formula": "H2S", "smiles": "S", "spin": "singlet"}, {"species": "Sn(NEtMe)3(SH)", "name": "tris(ethylmethylamido)(sulfanyl)tin", "formula": "C9H25N3SSn", "spin": "singlet", "starts_relaxed": {"by the learned potential": 68, "by DFT, until clearly higher": 2}, "in_PBE0-D3(BJ)": {"bonds_to_the_centre": [{"ligand": "NEtMe", "count": 2, "distances_Å": {"Sn–N": 2.026}, "bond_order": 0.79, "relaxed_force_constant_N_per_m": 254, "ligand's_intrinsic_charge_e": -0.34}, {"ligand": "NEtMe", "count": 1, "distances_Å": {"Sn–N": 2.014}, "bond_order": 0.81, "relaxed_force_constant_N_per_m": 271, "ligand's_intrinsic_charge_e": -0.35}, {"ligand": "SH", "count": 1, "distances_Å": {"Sn–S": 2.414}, "bond_order": 0.86, "relaxed_force_constant_N_per_m": 179, "ligand's_intrinsic_charge_e": -0.29}], "angles_degrees": {"N–Sn–N": [103, 112, 118], "N–Sn–S": [103, 105, 116]}, "centre's_charge_e": {"intrinsic": 1.32, "Bader": 2.04}, "dipole_moment_D": 1.64, "highest_filled_level_eV": -6.01, "orbital_gap_eV": 5.57, "zero_point_energy_kJ_per_mol": 892.1, "entropy_at_298_K_J_per_mol_K": 641, "strongest_harmonic_infrared_bands_[cm⁻¹,km/mol]": [[1021, 156], [2978, 171], [2991, 159], [3023, 123], [3113, 128]], "atoms_Å": "Sn 0.000 0.000 0.000; C 1.005 0.116 -3.054; C 1.415 -1.190 -2.411; N 0.679 -1.483 -1.203; C 1.074 -2.735 -0.606; H 1.555 0.275 -3.982; H 1.219 0.970 -2.402; H -0.062 0.119 -3.285; H 1.243 -2.012 -3.122; H 2.503 -1.180 -2.226; H 2.136 -2.762 -0.316; H 0.478 -2.953 0.282; H 0.909 -3.558 -1.313; C 3.262 0.130 1.526; C 2.809 0.955 0.329; N 1.429 1.396 0.347; C 1.136 2.394 1.352; H 3.147 0.680 2.462; H 4.315 -0.145 1.429; H 2.679 -0.791 1.609; H 3.445 1.847 0.242; H 2.974 0.377 -0.585; H 0.106 2.742 1.245; H 1.261 2.048 2.387; H 1.792 3.263 1.214; C -2.980 -0.272 -2.181; C -2.837 0.447 -0.846; N -1.564 1.102 -0.628; C -1.341 2.278 -1.434; H -3.971 -0.723 -2.271; H -2.850 0.411 -3.022; H -2.235 -1.067 -2.268; H -3.000 -0.270 -0.036; H -3.629 1.203 -0.751; H -1.349 2.089 -2.517; H -2.118 3.025 -1.227; H -0.376 2.725 -1.191; S -0.813 -1.183 1.942; H -1.481 -0.093 2.355"}}, {"species": "HNEtMe", "name": "ethylmethylamine", "formula": "C3H9N", "smiles": "CCNC", "spin": "singlet"}], "run_times": ["search over shapes, conformers and spins, with the learned potential OrbMol-v2, 4 runs (3 to 49 atoms): 16 to 883 s each on 4 vCPUs (AMD EPYC).", "PBE0-D3(BJ) relaxations and vibrations, in the DFT code (49 atoms): 687 s on 32 vCPUs (AMD EPYC).", "single points in four functionals, with PBE0's charges and bond orders, in the DFT code, 2 runs (49 to 52 atoms): 277 to 457 s each on 32 vCPUs (AMD EPYC, Intel Xeon).", "PBE0-D3(BJ) relaxations and vibrations, in the DFT code, 2 runs (3 to 13 atoms): 8 to 25 s each on 4 vCPUs (AMD EPYC).", "single points in four functionals, with PBE0's charges and bond orders, in the DFT code, 2 runs (3 to 13 atoms): 10 to 39 s each on 4 vCPUs (AMD EPYC).", "PBE0-D3(BJ) relaxations and vibrations, in the DFT code (39 atoms): 690 s on 16 vCPUs (AMD EPYC).", "single points in four functionals, with PBE0's charges and bond orders, in the DFT code (39 atoms): 310 s on 16 vCPUs (AMD EPYC).", "PBE0 single points without and with spin–orbit coupling, in the DFT code, 3 runs (39 to 52 atoms): 35 to 59 s each on 16 vCPUs (AMD EPYC).", "PBE0 single points without and with spin–orbit coupling, in the DFT code, 2 runs (3 to 13 atoms): 3 to 6 s each on 4 vCPUs (AMD EPYC).", "search for the saddle point, with the learned potential OrbMol-v2 (52 atoms): 4,924 s on 4 vCPUs (AMD EPYC).", "PBE0-D3(BJ) saddle search and vibrations, in the DFT code (52 atoms): 651 s on 32 vCPUs (AMD EPYC)."]}